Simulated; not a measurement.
{"material": "amorphous Sb₄₀Ge₈Se₅₂", "nominal_atomic_percent": {"Ge": 8.0, "Sb": 40.0, "Se": 52.0}, "how_its_cells_were_made": "A learned potential (a NEP) cooled 6 melts of about 100 atoms (starting temperature 1200 K) at 0.7 K/ps, under 0.3 GPa, and another, PET-MAD, annealed them. VASP, in r²SCAN+rVV10 without spin, then relaxed each glass's atoms and volume at 0 K. The melts were cooled under a load, which was chosen to bring six trial glasses near their measured densities. So fast a quench leaves more disorder than a real glass has, and the composition may really crystallise or unmix.", "cell": "Number 5 of 6. One cell's values scatter about the glass's.", "atoms_in_the_cell": {"Ge": 8, "Sb": 40, "Se": 52}, "structure": {"method": "A learned potential's quench, last relaxed in r²SCAN+rVV10 by our DFT code.", "cubic_cell_side_angstrom": 14.573, "positions_angstrom": {"Ge": [[6.48, 2.49, 4.56], [3.79, 9.37, 5.05], [0.37, 14.44, 1.08], [11.65, 12.1, 5.58], [1.17, 10.05, 11.46], [6.79, 9.81, 7.06], [7.12, 6.73, 8.96], [10.11, 14.01, 12.86]], "Sb": [[4.44, 5.6, 6.71], [0.48, 5.28, 7.65], [7.58, 7.16, 13.92], [3.87, 0.5, 0.24], [0.96, 12.54, 12.47], [0.72, 7.22, 4.53], [0.32, 9.13, 2.37], [8.15, 10.54, 14.09], [4.74, 12.29, 9.31], [10.15, 1.44, 9.22], [7.09, 13.1, 0.45], [14.25, 10.67, 9.33], [1.45, 5.49, 14.24], [4.04, 3.4, 4.82], [14.41, 14.27, 6.88], [4.14, 4.45, 13.6], [13.19, 3.29, 0.92], [9.47, 5.02, 13.36], [4.27, 1.98, 8.61], [12.73, 7.28, 11.64], [7.14, 3.31, 10.79], [0.93, 4.0, 11.1], [9.67, 3.6, 5.51], [2.47, 7.91, 0.84], [12.8, 1.24, 10.5], [12.0, 10.24, 14.13], [3.04, 6.19, 3.05], [5.28, 7.26, 4.43], [6.2, 9.48, 1.67], [8.64, 2.61, 1.94], [5.82, 12.8, 11.94], [2.56, 0.98, 10.66], [12.15, 5.21, 8.17], [10.3, 8.65, 7.27], [3.36, 0.92, 6.09], [10.85, 8.96, 3.07], [0.95, 12.12, 3.85], [9.0, 13.24, 7.25], [4.68, 9.33, 13.06], [1.28, 3.63, 1.93]], "Se": [[14.51, 12.19, 0.31], [6.38, 5.85, 11.06], [3.07, 10.63, 3.13], [5.51, 8.42, 8.5], [11.85, 2.83, 7.08], [5.51, 6.05, 0.53], [0.95, 1.73, 5.69], [1.69, 12.51, 6.29], [3.98, 11.82, 13.59], [2.03, 14.31, 2.79], [1.83, 8.8, 6.29], [10.25, 4.76, 1.18], [6.84, 10.19, 11.77], [13.71, 4.53, 3.14], [12.63, 8.64, 9.41], [12.94, 0.85, 1.82], [6.88, 4.96, 7.41], [11.45, 12.48, 7.93], [8.19, 8.5, 5.67], [14.56, 8.58, 12.94], [12.68, 7.95, 1.44], [5.18, 11.12, 5.95], [10.23, 11.64, 12.45], [10.54, 11.08, 1.63], [4.67, 0.83, 12.21], [4.56, 2.83, 1.03], [7.54, 4.4, 3.56], [6.6, 0.73, 3.04], [13.27, 12.31, 11.09], [8.22, 7.72, 1.84], [7.95, 11.2, 8.59], [9.54, 3.86, 9.95], [3.27, 9.2, 10.82], [9.45, 14.29, 0.56], [12.16, 0.6, 12.92], [12.89, 3.75, 11.25], [11.44, 6.61, 6.06], [1.45, 1.14, 13.96], [1.05, 6.34, 9.98], [9.43, 12.34, 4.83], [10.66, 8.3, 12.92], [2.32, 13.2, 9.63], [7.87, 1.87, 6.45], [5.93, 14.51, 8.56], [6.91, 11.75, 2.67], [10.48, 1.95, 3.68], [12.59, 10.01, 5.03], [9.28, 7.53, 9.44], [12.96, 13.92, 4.76], [0.98, 2.95, 8.68], [7.62, 3.15, 13.33], [8.69, 0.06, 11.06]]}}, "density": {"method": "The volume that VASP's r²SCAN+rVV10 gave after the learned potential's quench.", "known_error": "It was about 4% under the measured density in 32 chalcogenide glasses and films.", "g_per_cm3": 5.13}, "thermal_conductivity": {"method": "Calculated by the harmonic theory of Allen and Feldman, in r²SCAN+rVV10 without spin, by our plane-wave PAW DFT code. That relaxed the cell's atoms again at its volume, to 0.003 eV/Å, and found its force constants by perturbation theory, at 300 eV and Γ. They were interpolated to 4×4×4 wavevectors, with the long-ranged forces of the Born charges. A mode's diffusivity sums its couplings to the others by the heat flux, and we gave that sum's delta function a Gaussian's standard deviation of 0.34 meV, which is four spacings of the lower half of the modes. The modes have Bose–Einstein statistics, and the structure is frozen at every temperature. Anharmonicity, the long free paths of sound waves, any electrons' heat and a film's interfaces are left out.", "known_error": "It usually reads low, and it failed its check on changes. For about 35 chalcogenide glasses and films at room temperature, it gave a median of about 0.75 of the measured value, and 0.6 to 1.15 for eight in ten. Most bulk selenides read about 0.7, as did Ge₂Sb₂Te₅, the best-measured film, while one laboratory's films and two Te-rich glasses mostly read high. It followed the changes among bulk Ge–Ga–Se glasses, but among like tellurides it did worse than assuming none. Other temperatures are unchecked, and many such glasses soften or crystallise below 600 K.", "at_300_k_w_per_m_k": 0.14, "along_x_y_and_z_at_300_k_w_per_m_k": [0.147, 0.143, 0.129], "by_temperature_w_per_m_k": {"100 K": 0.128, "150 K": 0.135, "200 K": 0.137, "250 K": 0.139, "300 K": 0.14, "400 K": 0.141, "500 K": 0.141, "600 K": 0.141}}, "dielectric_response": {"method": "Perturbation theory in r²SCAN+rVV10 by our DFT code, on one shifted k-point, with the ions' part from the harmonic modes at Γ. One soft mode can dominate that part in a cell.", "known_error": "These weren't checked against measurements, and defect levels in a quenched cell's gap can inflate them. In 99 chalcogenide cells the electronic constant was a median 6% above that of a method in VASP, and the static one 9%. In this cell, the program warned that the k-points may be too few for this response.", "electronic_dielectric_constant": 11.5, "static_dielectric_constant": 21.9, "mean_born_charges_e": {"Ge": 2.46, "Sb": 1.96, "Se": -1.89}}, "run_times": ["r²SCAN+rVV10 relaxation, perturbation theory with a field and Allen–Feldman sums in our DFT code (100 atoms): 1,123 s on 16 vCPUs (AMD EPYC)."]}